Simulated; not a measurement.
{"property": "binding energies and charge levels of a defect pair", "host": "wurtzite AlN", "formula": "AlN", "space_group": "P6_3mc", "defect": "Mg on a site of Al next to Zr on a site of Al", "symbol": "Mg_Al–Zr_Al", "method": "The defects' values and the gaps are calculated by DFT, and not measured. The main ones are the hybrid HSE06's, with PBE0's and r²SCAN's beside them where those were obtained. The program is the DFT code, a plane-wave PAW code, at 420 eV, with one mean-value k-point in each supercell. In every functional the cell is held at r²SCAN's lattice, and the host's sites and the distances between them are r²SCAN's. At each charge r²SCAN relaxed many starts in the small cell (sites, bonds made or broken, spins and random moves), and the best of those in the main cell. HSE06 then relaxed the best few at the charges that might be stable, with further starts where a carrier might settle on one atom. PBE0, whose gap is wider, relaxed HSE06's lowest states again. Charged cells have Kumagai and Oba's correction (Phys. Rev. B 89, 195205), by our own code, with the static permittivity. Band edges are the perfect crystal's in the same functional, a hybrid's from a coarse mesh plus r²SCAN's change to a fine one, and they aren't shifted to the measured gap. As a check of the size, r²SCAN's lowest structures were relaxed again in the large cell. There is no spin–orbit coupling, dispersion term or vibrational energy. Each run's spin is collinear and fixed. Open shells with no net spin were tried only on dangling bonds in a covalent crystal, or where some moments had turned over by themselves. Holes on separate anions were mostly tried only with parallel spins, so their net spin is undecided.", "known_error": "Against 60 measured levels of pairs, most of them in Si and none a deep one in an oxide, this method's HSE06 missed by 0.09 eV on average and by at most 0.42, so close levels or spins may be in the wrong order, and 14 of the 60 came out metastable or at or beyond a band's edge. Against 18 measured binding energies HSE06 missed by 0.21 eV on average and by at most 0.74, nearly always binding too strongly. Other functionals' values weren't checked against measurements. Levels in wide-gap oxides and nitrides are probably less sure, since they move with the share of exact exchange. The large cell moved about 95% of r²SCAN's levels and bindings by 0.09 eV or less, though it tends to move a layered host's further. Searching 61 defects again, with three times the random moves, found a lower state in HSE06 for 5 of them, by 0.2 to 0.5 eV, and at 7 of 183 stable charges.", "definitions": "The two parts are nearest neighbours of their kinds of site, and an interstitial lies beside its partner or on an atom beside it. A binding energy is the separate parts' energy less the pair's, so it's positive where they attract. At a fixed charge the parts share it in the cheapest way that their counted states allow, which may leave a hole (h⁺) or an electron (e⁻) to the crystal. At a given Fermi level each has its own stable charge, and electrons come and go at that level. A neutral defect is the lowest of its neutral state and its charged ones with their carriers given to the crystal, at the band's edge or self-trapped. Each charge has the lowest sites, shape and spin that were found for it, so a level may join states on unlike sites. Levels are thermodynamic. Stable charges, structures and unlabelled values are HSE06's. A level at or just beyond an edge is of a localised state, and may lie inside the real gap, above all where HSE06's is too narrow. Another functional's values are for the same charges, from its own valence band, and may lie outside its own gap. They're left out where no such state was obtained in it, or its lowest isn't counted. A state isn't counted if a carrier has over 30% of its weight spread on the far half of the atoms, so shallow, hydrogen-like levels are missing, and such a donor or acceptor shows as charged across the gap. Nor is one in which the host breaks down at an extreme charge, by joining its anions with more holes than the parts bring or by further atoms leaving their sites, though most that have a milder charge's shape do count, as do most pairs with v_O at +2. Such states weren't searched in full. A state's energy is its cell's less the perfect cell's, with its electrons exchanged at the valence band's top and no reservoir for its atoms. Its nearest atoms are in Å from its middle. An atom's moment is the spin in its share of the cell, which can be a neighbour's dangling bond's. A small v is a vacancy.", "notes_with_values_in_HSE06_unless_they_name_another_method": [], "band_gap_eV": {"HSE06": 5.6, "PBE0": 6.32, "r2SCAN": 4.88}, "binding_energies": {"at_fixed_charge": [{"reaction": "Mg_Al(0) + Zr_Al(+1) → Mg_Al–Zr_Al(+1)", "binding_eV": {"HSE06": 0.18, "PBE0": 0.18, "r2SCAN": 0.19, "r2SCAN_in_the_large_cell": 0.19}}, {"reaction": "Mg_Al(-1) + Zr_Al(+1) → Mg_Al–Zr_Al(0)", "binding_eV": {"HSE06": 0.62, "PBE0": 0.62, "r2SCAN": 0.62, "r2SCAN_in_the_large_cell": 0.62}}, {"reaction": "Mg_Al(-1) + Zr_Al(0) → Mg_Al–Zr_Al(-1)", "binding_eV": {"HSE06": 0.16, "PBE0": 0.16, "r2SCAN": 0.16, "r2SCAN_in_the_large_cell": 0.19}}], "by_fermi_level_in_HSE06": [{"fermi_level": "the valence band's top", "reaction": "Mg_Al(0) + Zr_Al(+1) → Mg_Al–Zr_Al(+1)", "binding_eV": {"HSE06": 0.18}}, {"fermi_level": "mid-gap", "reaction": "Mg_Al(-1) + Zr_Al(+1) → Mg_Al–Zr_Al(0)", "binding_eV": {"HSE06": 0.62}}, {"fermi_level": "the conduction band's bottom", "reaction": "Mg_Al(-1) + Zr_Al(-1) → Mg_Al–Zr_Al(-1) + e⁻", "binding_eV": {"HSE06": -0.19}}], "between_neutral_defects_in_HSE06": {"binding_eV": {"HSE06": 4.54}, "with_their_carriers_in_the_crystal": []}, "further_apart_in_r2SCAN": {"charge": 0, "about": "Some pairings beyond nearest neighbours, on the nearest pair's kinds of site, each relaxed once at its spin, with no search. A negative energy means that it's bound more strongly.", "pairings": [{"sites_apart_Å": 4.37, "energy_above_the_nearest_pair_eV": {"r2SCAN": 0.19}}, {"sites_apart_Å": 4.37, "energy_above_the_nearest_pair_eV": {"r2SCAN": 0.2}}]}}, "stable_charges_in_HSE06": [1, 0, -1], "charge_transition_levels": [{"transition": "(+1/0)", "above_valence_band_eV": {"HSE06": 0.23, "PBE0": 0.59, "r2SCAN": -0.14, "r2SCAN_in_the_large_cell": -0.13}, "below_conduction_band_in_HSE06_eV": 5.37}, {"transition": "(0/-1)", "above_valence_band_eV": {"HSE06": 5.06, "PBE0": 5.43, "r2SCAN": 4.53, "r2SCAN_in_the_large_cell": 4.5}, "below_conduction_band_in_HSE06_eV": 0.54}], "levels_at_or_just_beyond_an_edge_in_HSE06": [{"transition": "(-1/-2)", "above_valence_band_eV": {"HSE06": 5.88, "r2SCAN": 5.28}, "below_conduction_band_in_HSE06_eV": -0.29}], "parts_alone": {"Mg_Al": {"stable_charges_in_HSE06": [0, -1], "charge_transition_levels": [{"transition": "(0/-1)", "above_valence_band_eV": {"HSE06": 0.68, "PBE0": 1.04, "r2SCAN": 0.29, "r2SCAN_in_the_large_cell": 0.3}, "below_conduction_band_in_HSE06_eV": 4.92}]}, "Zr_Al": {"stable_charges_in_HSE06": [1, 0, -1], "charge_transition_levels": [{"transition": "(+1/0)", "above_valence_band_eV": {"HSE06": 4.59, "PBE0": 4.97, "r2SCAN": 4.07, "r2SCAN_in_the_large_cell": 4.07}, "below_conduction_band_in_HSE06_eV": 1.01}, {"transition": "(0/-1)", "above_valence_band_eV": {"HSE06": 5.25, "PBE0": 5.64, "r2SCAN": 4.66, "r2SCAN_in_the_large_cell": 4.64}, "below_conduction_band_in_HSE06_eV": 0.35}]}}, "states": [{"method": "HSE06", "charge": 2, "stable_for_fermi_levels_eV": null, "net_spin_μB": 0, "structure": "One Mg lies on a 4-fold site of Al, with 4 N at 2.01 to 2.12 Å. One Zr lies on a 4-fold site of Al, with 5 N at 2.03 to 2.90 Å. Those two atoms are 3.15 Å apart.", "energy_eV": {"HSE06": -5031.66}, "of_which_Kumagai_Oba_correction_eV": 0.907}, {"method": "HSE06", "charge": 1, "stable_for_fermi_levels_eV": [0.0, 0.23], "net_spin_μB": 1, "structure": "One Zr lies on a 4-fold site of Al, with 5 N at 2.03 to 2.91 Å. One Mg lies on a 4-fold site of Al, with 4 N at 1.99 to 2.18 Å. Those two atoms are 3.12 Å apart. Its largest moments, in μB, are 0.66 on N.", "energy_eV": {"HSE06": -5032.507}, "of_which_Kumagai_Oba_correction_eV": 0.333, "nearest_atoms": ["Zr 0.00 -0.93 -1.26", "Mg 0.00 0.93 1.26", "N 1.67 1.85 0.70", "N -1.67 1.85 0.70", "N 0.00 -1.03 0.77", "N 1.70 -1.90 -1.82", "N -1.70 -1.90 -1.82", "N 0.00 1.05 -1.79", "N 0.00 0.88 3.44"], "next_state_found": {"method": "HSE06", "higher_by_eV": {"HSE06": 0.08}, "net_spin_μB": 1, "structure": "One Mg lies on a 4-fold site of Al, with 4 N at 1.97 to 2.14 Å. One Zr lies on a 4-fold site of Al, with 5 N at 2.01 to 2.92 Å. Those two atoms are 3.09 Å apart. Its largest moments, in μB, are 0.68 on N."}}, {"method": "HSE06", "charge": 0, "stable_for_fermi_levels_eV": [0.23, 5.06], "net_spin_μB": 0, "structure": "One Mg lies on a 4-fold site of Al, with 4 N at 1.99 to 2.08 Å. One Zr lies on a 4-fold site of Al, with 5 N at 1.98 to 2.90 Å. Those two atoms are 3.09 Å apart.", "energy_eV": {"HSE06": -5032.278}, "of_which_Kumagai_Oba_correction_eV": 0, "nearest_atoms": ["Mg 0.81 0.47 -1.23", "Zr -0.81 -0.47 1.23", "N 0.88 0.51 0.84", "N 2.44 -0.54 -1.78", "N 0.76 2.39 -1.77", "N -0.92 -0.53 -1.66", "N -2.51 0.53 0.70", "N -0.80 -2.44 0.70", "N -0.81 -0.47 3.31"], "next_state_found": {"method": "HSE06", "higher_by_eV": {"HSE06": 0.07}, "net_spin_μB": 0, "structure": "One Mg lies on a 4-fold site of Al, with 4 N at 1.99 to 2.04 Å. One Zr lies on a 4-fold site of Al, with 5 N at 1.98 to 2.95 Å. Those two atoms are 3.17 Å apart."}}, {"method": "HSE06", "charge": -1, "stable_for_fermi_levels_eV": [5.06, 5.6], "net_spin_μB": 1, "structure": "One Mg lies on a 4-fold site of Al, with 4 N at 1.99 to 2.06 Å. One Zr lies on a 4-fold site of Al, with 5 N at 1.99 to 2.73 Å. Those two atoms are 2.94 Å apart. Its largest moments, in μB, are 0.60 on Zr.", "energy_eV": {"HSE06": -5027.223}, "of_which_Kumagai_Oba_correction_eV": 0.052, "nearest_atoms": ["Mg 0.78 0.46 -1.16", "Zr -0.78 -0.46 1.16", "N 0.92 0.54 0.90", "N 2.40 -0.57 -1.71", "N 0.72 2.38 -1.71", "N -0.96 -0.56 -1.56", "N -2.62 0.53 0.77", "N -0.86 -2.54 0.76", "N -0.84 -0.48 3.40"], "next_state_found": {"method": "HSE06", "higher_by_eV": {"HSE06": 0.12}, "net_spin_μB": 1, "structure": "One Mg lies on a 4-fold site of Al, with 4 N at 2.01 to 2.06 Å. One Zr lies on a 4-fold site of Al, with 5 N at 2.05 to 2.78 Å. Those two atoms are 3.03 Å apart. Its largest moments, in μB, are 0.53 on Zr."}}, {"method": "HSE06", "charge": -2, "stable_for_fermi_levels_eV": null, "net_spin_μB": 2, "structure": "One Mg lies on a 4-fold site of Al, with 4 N at 2.01 to 2.07 Å. One Zr lies 0.30 Å from a 4-fold site of Al, with 5 N at 2.10 to 2.72 Å. Those two atoms are 2.93 Å apart. Its largest moments, in μB, are 1.03 on Zr and 0.10 on N.", "energy_eV": {"HSE06": -5021.339}, "of_which_Kumagai_Oba_correction_eV": 0.491}], "search": {"charges_tried": [-2, -1, 0, 1, 2, 3, 4], "r2SCAN_relaxations_in_the_small_cell": 410, "r2SCAN_relaxations_in_the_main_cell": 31, "HSE06_relaxations": 16}, "host_crystal": {"lattice": "relaxed in r²SCAN", "primitive_cell_Å": ["3.1066 0.0000 0.0000", "-1.5533 2.6904 0.0000", "0.0000 0.0000 4.9785"], "atoms_Å": ["Al 0.0000 1.7936 0.0010", "Al 1.5533 0.8968 2.4902", "N 0.0000 1.7936 1.9008", "N 1.5533 0.8968 4.3900"], "static_permittivity_in_r2SCAN_xx_yy_zz": [7.7, 7.7, 9.1], "supercells": {"small": {"atoms": 72, "nearest_image_Å": 9.6}, "main": {"atoms": 160, "nearest_image_Å": 12.4, "matrix": [[-4, 0, 0], [1, -2, 2], [2, 5, 0]], "k_point": [0.188, 0.145, 0.25]}, "large": {"atoms": 320, "nearest_image_Å": 15.9}}}, "run_times": ["search of many r²SCAN relaxations, four at a time, in the small cell, 11 runs (72 atoms): 410 to 997 s each on 16 vCPUs (AMD EPYC).", "r²SCAN relaxation, in the main cell, 35 runs: 26 to 228 s each on 8 vCPUs (AMD EPYC, Intel Xeon).", "HSE06 band edges, in the primitive cell (4 atoms): 8 s on 32 vCPUs (AMD EPYC).", "r²SCAN band edges, in the primitive cell, 2 runs (4 atoms): 6 to 10 s each on 32 vCPUs (AMD EPYC).", "HSE06 relaxation, in the main cell, 17 runs: 5 to 12 s each on one H100.", "r²SCAN relaxation, in the large cell: 29 s on 32 vCPUs (AMD EPYC).", "r²SCAN relaxation, in the large cell, 3 runs: 5 to 7 s each on one H100.", "PBE0 relaxation, in the main cell, 4 runs: 4 to 9 s each on one H100.", "PBE0 band edges, in the primitive cell (4 atoms): 9 s on 32 vCPUs (AMD EPYC)."]}